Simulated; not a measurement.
{"formula": "Cu3Cr4(PO4)6", "space_group": "P-1", "property": "refractive index and optical absorption", "method": {"name": "r²SCAN+U by independent particles, moved to HSE06's gap, without excitons, local fields, phonons or spin–orbit coupling", "program": "dft", "known_error": "We have no test on magnets, and in our tests on 54 other crystals with direct gaps over 1.2 eV, it missed the refractive index measured below the gap by 3% on average."}, "notes": ["The onsets share the error of HSE06's gap. In our tests on 44 magnetic insulators of 3d metals, HSE06 missed the measured gap, mostly an edge of absorption, by 0.7 eV on average, and was usually too wide.", "The remaining notes are on the crystal's structure and ground state.", "r²SCAN binds monovalent Cu in oxides too weakly against divalent Cu and the metal, by about 0.1 eV for each Cu atom in our test against measurement. So it makes Cu₂O unstable against CuO and Cu, though the real one is stable.", "r²SCAN+U can choose the wrong magnetic order, or give one to a crystal that really has none."], "caution": "Some of these results are doubtful; see the notes after them.", "structure": {"cell": {"a": 6.23, "b": 7.824, "c": 9.296, "alpha": 106.66, "beta": 107.17, "gamma": 100.71}, "sites": [["Cu", "1a", 0, 0, 0], ["Cu", "2i", 0.288, 0.8182, 0.3008], ["Cr", "2i", 0.0476, 0.7098, 0.5205], ["Cr", "2i", 0.3811, 0.4582, 0.1087], ["P", "2i", 0.097, 0.6047, 0.8371], ["P", "2i", 0.2234, 0.145, 0.7636], ["P", "2i", 0.3994, 0.2377, 0.3694], ["O", "2i", 0.0086, 0.1872, 0.6563], ["O", "2i", 0.078, 0.5537, 0.6582], ["O", "2i", 0.1167, 0.5246, 0.1566], ["O", "2i", 0.1249, 0.8061, 0.9195], ["O", "2i", 0.2042, 0.9424, 0.6981], ["O", "2i", 0.2227, 0.202, 0.9378], ["O", "2i", 0.2497, 0.292, 0.4662], ["O", "2i", 0.287, 0.0347, 0.245], ["O", "2i", 0.3165, 0.5492, 0.922], ["O", "2i", 0.36, 0.739, 0.5014], ["O", "2i", 0.442, 0.3626, 0.2763], ["O", "2i", 0.4545, 0.262, 0.7622]], "relaxed_in": "r²SCAN+U (U = 1 eV on Cr)", "starting_structure": "a calculated one from the Open Quantum Materials Database"}, "values": {"refractive_index_at_long_wavelengths": 1.84, "electronic_permittivity": 3.37, "refractive_index_at_589_nm": 1.88, "refractive_index_at_589_nm_by_polarisation": {"at 44° from c": 1.82, "at 15° from a": 1.88, "at 19° from b": 1.95}, "birefringence_at_long_wavelengths": 0.099, "birefringence_at_589_nm": 0.132, "abbe_number": 20, "onset_of_direct_absorption_at_1_per_μm_eV": 3.26, "onset_above_band_gap_eV": 0.01, "onset_of_direct_absorption_at_10_per_μm_eV": 3.43, "direct_absorption_at_589_nm_per_μm": 0, "efficiency_of_an_ideal_solar_cell_0.5_μm_thick_by_direct_absorption_percent": 2.4}, "ground_state": {"method": "r²SCAN+U", "program": "dft", "energy_above_hull_meV_per_atom": 4, "magnetic_order": "antiferromagnetic"}, "notes_on_the_results": {"notes": ["Every transition is moved up by 2.23 eV, which makes the least direct gap 3.26 eV, as in HSE06. That is also its band gap, to within 0.02 eV.", "The transition across r²SCAN+U's least direct gap is forbidden or nearly so: its Kane energy 2|p|²/m is under 0.01 eV. No transition at that point up to 3.0 eV higher has a mean Kane energy of 1 eV.", "Some polarisation reaches 1 per μm at 3.26 eV, and at 3.38 eV all of them do, a spread of 0.12 eV. The first polarisation lies at 35° from b and the last at 40° from a, 77° apart.", "Up to 10 eV, the mean ε₂, smoothed by 0.1 eV, has peaks of 1.4 at 3.7 eV, 0.74 at 5.2 eV and 2.2 at 8.1 eV.", "The shift exceeds the gap that it corrects, so the strength of the absorption near the edge is uncertain. Where that absorption is strong, the index is uncertain too, even at long wavelengths. In a magnet one shift for all transitions is crude, and those within an ion's own shell, which colour many such crystals, are missing. Its magnetic order, with its orbitals, has less symmetry than the given structure, and so adds to any difference between polarisations. Domains, or warmth, would average that part out.", "The remaining notes are on the crystal's structure and ground state.", "The crystal has moments on Cu, which has no U, and in our tests on such compounds the gap in r²SCAN+U was typically a third of HSE06's."]}, "run_times": {"this_property": ["HSE06 single point (74 atoms, 8 k-points, spin-polarised): 79 s on 32 vCPUs (AMD EPYC).", "r²SCAN+U single point with independent-particle optics (74 atoms, 48 k-points, 513 bands, k·p interpolation between the k-points, spin-polarised): 9.4 min on 16 vCPUs (AMD EPYC).", "r²SCAN+U single point with independent-particle optics (74 atoms, 48 k-points, 1 k-point for the optics, 129 empty bands, spin-polarised): 8.3 min on 16 vCPUs (AMD EPYC).", "Together these used 5.4 vCPU-hours."]}}